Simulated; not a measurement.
{"formula": "LiZnN", "space_group": "F-43m", "property": "relaxed structure and ground state", "method": {"name": "vdW-DF-cx", "program": "VASP 6.6.1", "in_general": "The crystal is relaxed with density functional theory in VASP, a plane-wave PAW code, using vdW-DF-cx, a nonlocal van der Waals functional, with spin. DFT starts from a learned potential's guess (PET-MAD or PET-OMat) where that lies near the starting structure, and from the starting structure too where the guess goes far. A few collinear magnetic orders are tried wherever a moment survives, and the relaxation keeps the starting symmetry unless such an order lowers it. All this is at 0 K, for perfectly ordered crystals, without zero-point energy, spin–orbit coupling or a Hubbard U. VASP gives the energies, forces and stresses, and our own optimiser moves the atoms and the cell, with the stress corrected for the finite cutoff."}, "values": {"volume_Å3_per_atom": 9.67, "density_g_per_cm3": 4.94, "formation_energy_eV_per_atom": -0.352, "band_gap_eV": 0.64, "least_direct_gap_eV": 0.64, "magnetic_order": "none"}, "structure": {"cell": {"a": 4.878}, "sites": [["Li", "4a", 0, 0, 0], ["Zn", "4b", 0.5, 0.5, 0.5], ["N", "4c", 0.25, 0.25, 0.25]], "relaxed_in": "vdW-DF-cx", "starting_structure": "a measured one from the Crystallography Open Database", "before_relaxation": {"space_group": "F-43m", "cell": {"a": 4.877}, "sites": [["Li", "4a", 0, 0, 0], ["Zn", "4b", 0.5, 0.5, 0.5], ["N", "4c", 0.25, 0.25, 0.25]]}}, "measured": ["Measured at an unlisted temperature: a = 4.877 Å (Juza and Hund, Naturwissenschaften 33, 121, 1946; COD 1528616). Cells that old were often given in kX units, and so may be 0.2% too short. The relaxed volume is 0.1% larger."], "notes_on_the_results": {"notes": ["Relaxed LiZnN: space group F-43m, 3 atoms in the primitive cell, 9.67 Å³ per atom, 4.94 g/cm³", "Neighbours: Li has 4 N at 2.11 Å and 6 Zn at 2.44 Å [LiN₄ tetrahedron]. Zn has 4 N at 2.11 Å and 6 Li at 2.44 Å [ZnN₄ tetrahedron]. N has 4 Li at 2.11 Å and 4 Zn at 2.11 Å [NLi₄Zn₄ cube]. The shortest Li–Li distance is 3.45 Å and Zn–Zn 3.45 Å.", "Formation energy: −0.352 eV per atom, from bcc Li (space group Im-3m), hcp Zn (space group P6_3/mmc) and N₂ molecules.", "Magnetism: no moments survive from a start with parallel spins.", "Band gap (vdW-DF-cx): 0.64 eV, direct, at Γ."]}, "run_times": {"this_calculation": ["VASP, vdW-DF-cx single point, 3 runs (3 atoms): from 5 s (9×9×9 k-mesh) to 15 s (864 k-points) on 16 vCPUs (AMD EPYC), summing to 34 s.", "The learned potential PET-OMat, finite-difference Hessian to precondition DFT's relaxation (3 atoms): 9 s on 4 vCPUs (Intel Xeon).", "VASP, vdW-DF-cx relaxation (3 atoms, 7×7×7 k-mesh, 3 steps): 9 s on 16 vCPUs (AMD EPYC).", "VASP, vdW-DF-cx single point with band energies (3 atoms, 9×9×9 k-mesh, bands at 147 k-points): 18 s on 16 vCPUs (AMD EPYC).", "Together these used 17 vCPU-minutes."]}}